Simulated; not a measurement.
{"formula": "Ba2PaIrS6", "space_group": "Fm-3m", "property": "effective masses", "method": {"name": "r²SCAN without spin–orbit coupling or phonons, as the bare bands' conductivity masses, averaged over each edge's carriers at 300 K", "program": "The DFT code and BoltzTraP2 26.3.1"}, "notes": ["The distance to the next band is the least at one k-point, among the states within 0.1 eV of the edge.", "Spin–orbit coupling splits a degenerate valence top, and in our tests on nine cubic crystals made the holes' density-of-states mass 1.8 times lighter.", "In reality an actinide's 5f bands are much changed by spin–orbit coupling and by correlation, which are left out, so the figures for any edge that is made of them are only a rough guide.", "Coordinates of k are in the reciprocal axes of the conventional cell.", "The remaining notes are on the crystal's structure and ground state.", "Few compounds of Pa have been made, so a missing competing phase is likelier than usual.", "The gap in r²SCAN is typically 20 to 30% too narrow, by our tests.", "With spin–orbit coupling a gap in r²SCAN is usually too narrow, so it needn't be nearer the real one than the gap without."], "caution": "Some of these results are doubtful; see the notes after them.", "values": {"electron_mass_mₑ": 4.1, "electron_density_of_states_mass_mₑ": 8.0, "effective_density_of_conduction_states_at_300_K_per_cm3": 5.7e+20, "conduction_bottom_at": "near k = (0.33, 0, 0)", "distance_to_the_next_conduction_band_eV": 0.0, "hole_mass_mₑ": 1.1, "hole_density_of_states_mass_mₑ": 5.4, "effective_density_of_valence_states_at_300_K_per_cm3": 3.2e+20, "valence_top_at": "X", "distance_to_the_next_valence_band_eV": 0.0}, "structure": {"cell": {"a": 9.883}, "sites": [["Ba", "8c", 0.25, 0.25, 0.25], ["Pa", "4a", 0, 0, 0], ["Ir", "4b", 0.5, 0.5, 0.5], ["S", "24e", 0.2611, 0, 0]], "relaxed_in": "r²SCAN", "starting_structure": "a calculated one from the Alexandria database"}, "ground_state": {"method": "r²SCAN", "program": "dft", "energy_above_hull_meV_per_atom": 52, "magnetic_order": "none"}, "notes_on_the_results": {"notes": ["Two bands meet at the valence top, to within 5 meV."], "on_the_method": {"known_error": "We have no test on bands as narrow as its electrons', whose masses depend strongly on the functional, and whose real carriers often hop as small polarons."}}, "run_times": {"this_property": ["r²SCAN single point with band energies, 3 runs (10 atoms, 4×4×4 k-mesh): from 11 s (bands at 1 k-point) to 13 s (bands at 16 k-points) on 4 vCPUs (Intel Xeon), summing to 36 s.", "r²SCAN single point with band energies, 4 runs (10 atoms, 4×4×4 k-mesh): from 6 s (bands at 164 k-points) to 17 s (bands at 320 k-points) on 16 vCPUs (Intel Xeon), summing to 40 s.", "BoltzTraP2, band interpolation and Boltzmann transport (10 atoms, 9 bands, 242 irreducible k-points): 16 s on 4 vCPUs (AMD EPYC).", "Together these used 14 vCPU-minutes."]}}